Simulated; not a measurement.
{"formula": "C6H12Ga4O18P6", "space_group": "P-1", "property": "surface energy and band edges", "of": {"face": "(0 1 0)", "termination": "Ga, with O at 0.11 Å beneath it as cut"}, "method": {"name": "r²SCAN+rVV10 on a slab, with HSE06 for the band edges that are marked so", "program": "dft", "known_error": "In our tests on ten faces, ionisation energies were on average 0.4 eV off in HSE06 and 0.8 in r²SCAN, and up to 1.1 and 1.7 too low (MgO), and seven faces' affinities 0.3 and 0.4 eV off on average, and up to 0.9 and 1.2; the surface energy is untested."}, "notes": ["The band edges are the crystal's own, and leave out the face's states in the gap.", "The cut breaks 6.5 Ga–O (1.84 to 2.02 Å) bonds per nm², for the two new faces together.", "The slab is bare and stoichiometric. A learned potential (PET-OMat) chose its cut and starting positions, from which r²SCAN+rVV10 relaxed it, with its middle held. A reconstruction may have been missed.", "The remaining notes are on the crystal's structure and ground state.", "The gap in r²SCAN+rVV10 is typically 20 to 30% too narrow, by our tests."], "caution": "Some of these results are doubtful; see the notes after them.", "structure": {"cell": {"a": 5.083, "b": 7.991, "c": 12.293, "alpha": 91.52, "beta": 100.61, "gamma": 90.55}, "sites": [["Ga", "2i", 0.0051, 0.1147, 0.2389], ["Ga", "2i", 0.4569, 0.4408, 0.6901], ["H", "2i", -0.0298, 0.3863, 0.9596], ["H", "2i", 0.0589, 0.8334, 0.042], ["H", "2i", 0.2386, 0.8944, 0.4882], ["H", "2i", 0.4318, 0.1421, 0.9466], ["H", "2i", 0.4148, 0.9839, 0.6131], ["H", "2i", 0.4642, 0.3608, 0.9487], ["C", "2i", 0.0534, 0.2709, 0.9318], ["C", "2i", 0.3535, 0.2578, 0.9775], ["C", "2i", 0.4382, 0.934, 0.5316], ["P", "2i", 0.004, 0.7331, 0.2169], ["P", "2i", 0.3646, 0.2512, 0.4494], ["P", "2i", 0.4416, 0.2592, 0.1256], ["O", "2i", 0.0889, 0.2062, 0.3764], ["O", "2i", 0.1111, 0.0997, 0.7483], ["O", "2i", 0.1454, 0.4156, 0.7475], ["O", "2i", 0.2567, 0.7761, 0.8517], ["O", "2i", 0.2904, 0.1106, 0.1662], ["O", "2i", 0.3029, 0.7296, 0.2642], ["O", "2i", 0.3046, 0.3153, 0.5587], ["O", "2i", 0.3725, 0.4268, 0.1726], ["O", "2i", 0.475, 0.6308, 0.6097]], "relaxed_in": "r²SCAN+rVV10", "starting_structure": "a measured one from the Crystallography Open Database", "slab": {"atoms": 138, "thickness_A": 24.0, "surface_cell": {"a": 5.08, "b": 12.41, "gamma": 103.1}}}, "values": {"surface_energy_J_per_m2": 0.81, "ionisation_energy_eV": 7.84, "electron_affinity_eV": 2.34, "ionisation_energy_hse06_eV": 8.6, "electron_affinity_hse06_eV": 1.88, "gap_at_face_eV": 4.31, "filled_surface_states_above_valence_top_eV": 0.62, "empty_surface_states_below_conduction_bottom_eV": 0.56, "tensile_surface_stress_averaged_over_directions_N_per_m": 0.2, "outer_atoms_move_out_from_slab_middle_A": {"Ga": -0.85}}, "ground_state": {"method": "r²SCAN+rVV10", "program": "dft", "energy_above_hull_meV_per_atom": 9, "magnetic_order": "none"}, "notes_on_the_results": {"notes": ["Relaxing moves O atoms by up to 1.7 Å, so the values are of a face that has rearranged, and may no longer end as it was cut.", "The surface stress isn't converged with thickness: a thinner slab gives -0.1 N/m."]}, "run_times": {"this_property": ["The learned potential PET-OMat, first guess at the structure, which DFT may not use (46 atoms): 22 s on 4 vCPUs (Intel Xeon).", "The learned potential PET-OMat, screening and relaxations of candidate slabs, 4 runs: from 4.0 min (at most 128 atoms, 1 face) to 24 min (at most 200 atoms, 11 faces) on 16 vCPUs (AMD EPYC), summing to 46 min.", "r²SCAN+rVV10 relaxation in a fixed cell, 6 runs (cell with vacuum): from 34 s (92 atoms, 8 k-points, 8 steps) to 5.5 min (230 atoms, 6 k-points, 10 steps) on 16 vCPUs, summing to 14 min.", "r²SCAN+rVV10 single point, 12 runs: from 6 s (46 atoms, 30 k-points) to 1.9 min (230 atoms, 6 k-points, cell with vacuum) on 16 vCPUs, summing to 7.4 min.", "r²SCAN+rVV10 single point with band energies, 5 runs: from 4 s (46 atoms, 16 k-points, bands at 1 k-point) to 6.7 min (230 atoms, 6 k-points, bands at 17 k-points, cell with vacuum) on 16 vCPUs, summing to 12 min.", "HSE06 single point with band energies (46 atoms, 16 k-points, bands at 1 k-point): 31 s on 16 vCPUs (Intel Xeon).", "HSE06 single point, 3 runs (cell with vacuum): from 45 s (92 atoms, 3 k-points) to 3.1 min (138 atoms, 2 k-points) on 16 vCPUs, summing to 5.4 min.", "Together these used 23 vCPU-hours.", "These runs were for 3 cuts of its faces together."]}}